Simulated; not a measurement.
{"formula": "MnGeOTe", "space_group": "P2_1/m", "property": "Bader charges", "method": {"name": "r²SCAN, with Bader's analysis of the density", "program": "our DFT code", "known_error": "In our tests on over 100 crystals, our DFT code's and VASP's mean charges of an element differed by 0.01 e in the median, and by about 0.3 e at most, in perchlorates, where our DFT code's match a calculation with all the electrons."}, "notes": ["A Bader charge is not an oxidation state: in a salt it's usually smaller, and in an alloy it also counts how the atoms share the space.", "Our own script averages the atoms' charges, and gives any maximum of the density on a bond between two like atoms of a non-metal or metalloid to those atoms.", "The values leave out spin–orbit coupling.", "The remaining notes are on the crystal's structure and ground state.", "r²SCAN can choose the wrong magnetic order, or give one to a crystal that really has none."], "caution": "The crystal's structure or ground state is in some doubt; see the notes after the results.", "structure": {"cell": {"a": 4.084, "b": 3.831, "c": 9.794, "beta": 90.52}, "sites": [["Mn", "2e", 0.2202, 0.25, 0.1213], ["Ge", "2e", 0.1775, 0.25, 0.4048], ["O", "2e", 0.7887, 0.25, 0.5057], ["Te", "2e", 0.2698, 0.25, 0.8368]], "relaxed_in": "r²SCAN", "starting_structure": "a calculated one from the Open Quantum Materials Database"}, "values": {"mean_charges_e": {"Mn": 0.96, "Ge": 1.25, "O": -1.27, "Te": -0.94}, "mean_basin_volumes_Å3": {"Mn": 13.2, "Ge": 15.8, "O": 13.8, "Te": 33.9}}, "ground_state": {"method": "r²SCAN", "program": "our DFT code", "energy_above_hull_meV_per_atom": 253, "magnetic_order": "antiferromagnetic"}, "notes_on_the_results": {"notes": ["The remaining notes are on the crystal's structure and ground state.", "The crystal's relaxation began in space group P4/nmm with 8 atoms in the primitive cell, and didn't keep that symmetry.", "Another structure of this formula, one from OQMD in space group Pbca, lies 110 meV per atom below the crystal.", "Without a U, the gap in r²SCAN of a compound with moments on an open d shell can be several times too narrow."]}, "run_times": {"this_property": ["Our DFT code, r²SCAN single point with Bader charges (16 atoms, 120 k-points, spin-polarised): 23 s on 16 vCPUs (AMD EPYC)."]}}